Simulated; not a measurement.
{"formula": "AgPt(PO4)2", "space_group": "P-1", "property": "magnetic moments under pressure", "method": {"name": "r²SCAN, from cells of slightly less and more volume with the shape and atoms relaxed, at 0 K", "program": "dft", "known_error": "In our tests of r²SCAN on three strongly magnetic metals, the net moment's fall with pressure was within 12% of the measured one in two of them, but three times too small in YFe₂, and in 29 crystals whose d ln m/d ln V was 1 or more, another meta-GGA found no magnetic order in half, and typically differed by a factor of two in the rest."}, "notes": ["The values leave out spin–orbit coupling.", "The remaining notes are on the crystal's structure and ground state.", "Without a U, r²SCAN can turn an insulating oxide or halide with moments into a metal.", "r²SCAN can give a metal moments that are too large, or that the real one lacks, and can choose the wrong order."], "structure": {"cell": {"a": 4.713, "b": 4.726, "c": 8.171, "alpha": 82.71, "beta": 83.36, "gamma": 60.84}, "sites": [["Ag", "1a", 0, 0, 0], ["Pt", "1h", 0.5, 0.5, 0.5], ["P", "2i", 0.1908, 0.1983, 0.2935], ["O", "2i", 0.1309, 0.5119, 0.6471], ["O", "2i", 0.1968, 0.872, 0.3575], ["O", "2i", 0.2187, 0.2175, 0.1054], ["O", "2i", 0.4864, 0.2103, 0.35]], "relaxed_in": "r²SCAN", "starting_structure": "a calculated one from the Alexandria database"}, "values": {"log_moment_slope_with_log_volume": 0.04, "hydrostatic_bulk_modulus_GPa": 21.6}, "ground_state": {"method": "r²SCAN", "program": "dft", "energy_above_hull_meV_per_atom": 64, "magnetic_order": "ferromagnetic"}, "notes_on_the_results": {"notes": ["With 2% less and more volume (steps of 0.02 in ln V), and the shape and atoms relaxed, in the same magnetic order, the pressure changes by +0.45 and −0.41 GPa, which is a bulk modulus of 21.6 GPa. Each 1% of volume changes a by 0.19%, b by 0.19% and c by 0.59%, and the angles too.", "The integral of the spin density's size, which is 0.09 μB per atom, changes by −0.07% when squeezed and by +0.08% when stretched, so d ln m/d ln V is 0.04. The net moment doesn't change.", "The remaining notes are on the crystal's structure and ground state.", "The crystal's relaxation began in space group R-3 with 12 atoms in the primitive cell, and didn't keep that symmetry.", "The ground state's Fermi level lies about 0.3 eV below a gap of about 2.4 eV, with 1 hole between them for every 12 atoms.", "Spin–orbit coupling takes the ground state's density of states at the Fermi level from 0.27 to 0.34 per eV per atom."]}, "run_times": {"this_property": ["r²SCAN relaxation in a fixed cell, 9 runs (12 atoms, 594 k-points, spin-polarised): from 40 s (1 step) to 85 s (5 steps) on 16 vCPUs (AMD EPYC), summing to 9.9 min."]}}